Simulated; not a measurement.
{"formula": "ZrPd6Ag", "space_group": "P4/mmm", "property": "plasma frequency and Fermi velocity", "method": {"name": "r²SCAN", "program": "The DFT code and BoltzTraP2 26.3.1", "known_error": "In our tests on 28 metals, its plasma frequencies missed the measured ones by 13% in the median and were mostly too high, most of all in the magnets Fe and FeSn, at 1.7 and 2.6 times the measured."}, "notes": ["BoltzTraP2 interpolated the bands from 2465 irreducible k-points. The sums over the Fermi surface are at 300 K, without spin–orbit coupling. The plasma frequency is Drude's, unscreened. All electrons are taken to have one mean free path λ, which isn't calculated. Correlations that make electrons heavier are left out."], "caution": "The crystal's structure or ground state is in some doubt; see the notes after the results.", "values": {"plasma_frequency_eV": 4.55, "rms_fermi_velocity_1e5_m_per_s": 3.93, "resistivity_times_mean_free_path_1e-16_ohm_m2": 11.3, "lowest_plasma_frequency_eV": 3.8, "highest_plasma_frequency_eV": 4.89, "resistivity_times_mean_free_path_along_best_axis_1e-16_ohm_m2": 10.3, "resistivity_times_mean_free_path_along_worst_axis_1e-16_ohm_m2": 14.2}, "structure": {"cell": {"a": 3.977, "c": 7.98}, "sites": [["Zr", "1a", 0, 0, 0], ["Pd", "1c", 0.5, 0.5, 0], ["Pd", "1d", 0.5, 0.5, 0.5], ["Pd", "4i", 0, 0.5, 0.2466], ["Ag", "1b", 0, 0, 0.5]], "relaxed_in": "r²SCAN", "starting_structure": "a calculated one from the Alexandria database"}, "ground_state": {"method": "r²SCAN", "program": "dft", "energy_above_hull_meV_per_atom": 17, "magnetic_order": "none"}, "notes_on_the_results": {"notes": ["The plasma frequency is 4.89 eV in the ab plane and 3.80 along c, with a root mean square of 4.55. On their own k-mesh, these sums have 0.81 states per eV and atom at the Fermi level.", "The resistivity times λ is 10.3 × 10⁻¹⁶ Ω m² in the ab plane and 14.2 along c, with a harmonic mean of 11.3.", "The remaining notes are on the crystal's structure and ground state.", "Another structure of this formula, one built by analogy with a form of ZrPd₆Cu, in space group P4/mmm too but with its atoms arranged differently, lies 8 meV per atom below the crystal."]}, "run_times": {"this_property": ["r²SCAN single point with band energies, 2 runs (8 atoms, 384 k-points): 14 s (bands at 65 k-points) and 21 s (bands at 165 k-points) on 4 vCPUs (AMD EPYC).", "r²SCAN single point with band energies, 9 runs (8 atoms, 384 k-points): from 12 s (bands at 320 k-points) to 27 s (bands at 821 k-points) on 16 vCPUs, summing to 2.5 min.", "BoltzTraP2, band interpolation and Boltzmann transport, 5 runs (8 atoms, 7 bands): from 5 s (65 irreducible k-points) to 44 s (2,465 irreducible k-points) on 4 vCPUs (Intel Xeon), summing to 76 s.", "Together these used 47 vCPU-minutes."]}}